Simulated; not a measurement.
{"formula": "Li2NiGaO4", "space_group": "P2/m", "property": "magnetic ground state among collinear orders", "method": {"name": "r²SCAN+U (U = 2.4 eV on Ni)", "program": "dft", "known_error": "On oxides and halides with a U in our tests, it told rightly whether a magnet has a net moment or is an antiferromagnet in 158 of 184, missed measured ordered moments by 0.3 μB on average, and gave an order to 10 of 11 that really have none. Its competing phases and elements may have used any of our builds. Put on one zero, their energies agreed within 0.13 meV per atom in nine of ten, but about one magnetic run in fifty ended in another state."}, "notes": ["The moments are spins alone, and a site's is that within a sphere whose radius is about 0.4 of its atom's shortest bond.", "A label such as O1 counts that element's sites, in the structure's order.", "In our tests on oxides, the gap in r²SCAN with a U missed measured ones by 0.5 eV on average, and was about as often too wide as too narrow."], "caution": "Some of these results are doubtful; see the notes after them.", "structure": {"cell": {"a": 5.09, "b": 2.835, "c": 5.112, "beta": 111.09}, "sites": [["Li", "1a", 0, 0, 0], ["Li", "1e", 0.5, 0.5, 0], ["Ni", "1f", 0, 0.5, 0.5], ["Ga", "1g", 0.5, 0, 0.5], ["O", "2m", 0.2304, 0, 0.7137], ["O", "2n", 0.2687, 0.5, 0.2638]], "relaxed_in": "r²SCAN+U (U = 2.4 eV on Ni)", "starting_structure": "a calculated one from the Alexandria database"}, "values": {"magnetic_order": "ferromagnetic", "kind_of_order_is_decided_in_this_method": true, "net_moment_μB_per_formula_unit": 1.0, "magnetisation_T": 0.17, "site_moments_μB": {"Ni": 0.99, "O1": -0.08, "O2": 0.07}, "list_of_orders": [{"order": "parallel spins", "energy_meV_per_magnetic_atom": 0}, {"order": "spins opposed in none of the Ni–Ni pairs at 2.84 Å, none at 5.09 Å and all at 5.11 Å", "energy_meV_per_magnetic_atom": 2.9}, {"order": "spins opposed in all of the Ni–Ni pairs at 2.84 Å, all at 5.09 Å and all at 5.11 Å", "energy_meV_per_magnetic_atom": 4.4}, {"order": "spins opposed in none of the Ni–Ni pairs at 2.84 Å, half at 5.09 Å and none at 5.11 Å", "energy_meV_per_magnetic_atom": 5.1}]}, "ground_state": {"method": "r²SCAN+U", "program": "dft", "energy_above_hull_meV_per_atom": 35}, "notes_on_the_results": {"notes": ["By their coarse meshes of k-points, the list's energies can be several meV off.", "This is the lowest state found from 11 collinear starts. The list's distances and energies, per Ni, are from rougher runs with fewer k-points, on the structure relaxed from parallel spins. With the two compared states relaxed and with the full k-points, the best other state lies 2.8 meV per Ni higher. The list leaves out further states, from +7.3 up.", "The electrons with a U may settle in several states, and this is the lowest that a search found in this cell. A run that starts from free atoms' orbitals, with high parallel spins, ends instead in another insulating state with moments of 2.0 μB. That lies 91 meV per atom above the lowest state that a search of the orbitals finds, with both on a starting guess that a learned potential had relaxed and DFT hadn't."]}}